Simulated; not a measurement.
{"formula": "MgRh4Zn3", "space_group": "R-3m", "property": "orbital make-up of the electronic states", "method": {"name": "r²SCAN, with Löwdin's projections of the states", "program": "our DFT code", "known_error": "In our tests on 61 crystals, our DFT code and VASP agreed within 0.05 eV on a centre and 1 point on a share nine times in ten, but another choice of orbitals often changes a share by 10 to 60% of itself, and typically moves a centre by 0.1 eV, or by 0.3 for an early metal's d and 0.7 for a metal's p."}, "notes": ["Our DFT code projects the states on free atoms' orbitals, made orthogonal by Löwdin's method, and our own script averages over energy, so counts and shares are approximate.", "A shell's centre is the mean energy of the middle 80% of its filled states, over all its element's atoms, and its marks are the means around their 10% and 90% points. Its count includes its share of the bonds, so a formally empty shell has one too.", "In our tests against measurement (in arXiv:1505.05245 and arXiv:2007.11150), r²SCAN put the d states of Zn and Cd 1.6 to 3.2 eV too high.", "Energies are from the Fermi level, and states are counted down to −12 eV, or −17 for Zn 3d. A shell may have gaps between its marks, so its centre is a mean and needn't be a level. Weight in a distant band can pull a mark far out, and the centre too.", "Densities of states are of both spins, and are converged to about 5%, except beside narrow peaks and in dips. Those at the Fermi level are averaged over about 0.1 eV, so beside a steep edge they take in its tail.", "The rest of the states lies in shells that aren't named, such as most elements' outer s, or in no orbital, as between the atoms. Most metals' empty p shells aren't projected on, so their neighbours' counts and shares take in part of that weight."], "values": {"filled_shells": {"Rh 4d": {"electrons_per_atom": 8.7, "centre_eV": -1.87, "lower_mark_eV": -4.2, "upper_mark_eV": -0.5}, "Zn 3d": {"electrons_per_atom": 10.0, "centre_eV": -6.64, "lower_mark_eV": -7.0, "upper_mark_eV": -5.8}}, "states_at_the_fermi_level_per_eV_per_atom": 0.5, "mean_states_per_eV_per_atom_in_ranges_from_the_fermi_level": {"−1.5 to 0 eV": 1.38, "−0.3 to 0 eV": 0.87, "0 to 0.3 eV": 0.42, "0 to 1.5 eV": 0.26}, "shares_at_the_fermi_level_percent": {"Rh 4d": 73, "Zn 3d": 2, "the rest": 25}, "states_at_the_fermi_level_per_eV_per_atom_of_its_element": {"Rh 4d": 0.73, "Zn 3d": 0.025}}, "structure": {"cell": {"a": 4.255, "c": 20.833}, "sites": [["Mg", "3a", 0, 0, 0], ["Rh", "6c", 0, 0, 0.1274], ["Rh", "6c", 0, 0, 0.3773], ["Zn", "3b", 0, 0, 0.5], ["Zn", "6c", 0, 0, 0.2512]], "relaxed_in": "r²SCAN", "starting_structure": "a calculated one from the Alexandria database"}, "ground_state": {"method": "r²SCAN", "program": "our DFT code", "energy_above_hull_meV_per_atom": 1, "magnetic_order": "none"}, "notes_on_the_results": {"notes": ["Within 1.5 eV of the Fermi level the density of states, per eV and atom and averaged over about 0.1 eV, is highest (1.86) at −0.70 eV. It stays above half of that from −1.78 to −0.18 eV, which reaches beyond those 1.5 eV. Within 1.5 eV of the Fermi level it is lowest (0.13) at +1.15 eV."]}, "run_times": {"this_property": ["Our DFT code, r²SCAN single point with density of states (8 atoms, 10×10×10 k-mesh, 18×18×18 k-mesh for the density of states): 26 s on 16 vCPUs (AMD EPYC)."]}}